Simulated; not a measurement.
{"formula": "Sn3GeBr8", "space_group": "R-3m", "property": "refractive index and optical absorption", "method": {"name": "r²SCAN+rVV10 by independent particles, moved to HSE06's gap, without excitons, local fields, phonons or spin–orbit coupling", "program": "dft", "known_error": "In our tests on 54 crystals with direct gaps over 1.2 eV, it missed the refractive index measured below the gap by 3% on average, while Abbe numbers were about a quarter too high, and absorption near the edge was often only half the measured."}, "notes": ["Local fields would lower the index and the absorption most for light polarised perpendicular to its layers. In our tests on four layered semiconductors, that index less the one within the layers was 0.2 to 0.6 too high, so a large birefringence may be half the real one, and a small one many times too small or of the wrong sign.", "The onsets share the error of HSE06's gap. In our tests on 31 oxides and halides of Zn, Cd, Ga, In, Ge, Sn or Sb, HSE06's gap was nearly always narrower than the measured one, by 0.55 eV on average.", "Coordinates of k are in the reciprocal axes of the conventional cell.", "The remaining notes are on the crystal's structure and ground state.", "The gap of a halide in r²SCAN+rVV10 is typically 25 to 35% too narrow, by our tests."], "caution": "Some of these results are doubtful; see the notes after them.", "structure": {"cell": {"a": 8.463, "c": 19.041}, "sites": [["Sn", "9d", 0.5, 0, 0.5], ["Ge", "3b", 0, 0, 0.5], ["Br", "6c", 0, 0, 0.2554], ["Br", "18h", 0.1582, 0.8418, 0.586]], "relaxed_in": "r²SCAN+rVV10", "starting_structure": "a calculated one from the Alexandria database"}, "values": {"refractive_index_at_long_wavelengths": 2.33, "electronic_permittivity": 5.43, "refractive_index_at_589_nm": 2.48, "refractive_index_at_589_nm_by_polarisation": {"across c": 2.51, "along c": 2.42}, "birefringence_at_long_wavelengths": 0.081, "birefringence_at_589_nm": 0.089, "abbe_number": null, "onset_of_direct_absorption_at_1_per_μm_eV": 3.02, "onset_above_band_gap_eV": 0.35, "onset_of_direct_absorption_at_10_per_μm_eV": 3.64, "direct_absorption_at_589_nm_per_μm": 0, "efficiency_of_an_ideal_solar_cell_0.5_μm_thick_by_direct_absorption_percent": 5.5}, "ground_state": {"method": "r²SCAN+rVV10", "program": "dft", "energy_above_hull_meV_per_atom": 49, "magnetic_order": "none"}, "notes_on_the_results": {"notes": ["Every transition is moved up by 0.49 eV, which makes the least direct gap 2.67 eV, as in HSE06. That is also its band gap.", "The transition across r²SCAN+rVV10's least direct gap, at the zone-boundary point k = (0, 0, 1.5), is weak: its Kane energy 2|p|²/m is 0.57 eV, as a mean over polarisations (0.00 across c and 1.7 along c). The first transition at that point whose mean Kane energy is 1 eV or more lies 1.57 eV higher.", "Direct absorption that is under 1 per μm, but can still matter in a thick piece, begins at the least direct gap of 2.67 eV.", "Some polarisation reaches 1 per μm at 2.72 eV, and at 3.31 eV all of them do, a spread of 0.59 eV. By axis, it is first reached at 3.31 eV across c and 2.72 eV along c.", "Up to 10 eV, the mean ε₂, smoothed by 0.1 eV, has a peak of 12 at 5.1 eV.", "The mean index rises by 0.1347 from 656 to 486 nm, for an Abbe number of 11.0, which doesn't count, since the crystal absorbs at or near those wavelengths.", "Sunlight (AM1.5G) offers 4.3 mA/cm² above the band gap of 2.67 eV, of which a film 500 nm thick on a mirror, with no reflection at its front, absorbs 2.6. With only the radiative loss of a perfect absorber with that gap, a film's efficiency would be 5.5%.", "Spin–orbit coupling, which is left out, narrows the least direct gap by 0.06 eV, and may move the onsets by as much."]}, "run_times": {"this_property": ["HSE06 single point with band energies (12 atoms, 3×3×3 k-mesh, bands at 4 k-points): 32 s on 16 vCPUs (Intel Xeon).", "r²SCAN+rVV10 single point with independent-particle optics (12 atoms, 50 k-points, 124 bands, k·p interpolation between the k-points): 62 s on 4 vCPUs (Intel Xeon).", "r²SCAN+rVV10 single point with independent-particle optics (12 atoms, 50 k-points, 1 k-point for the optics, 24 empty bands): 31 s on 4 vCPUs (Intel Xeon).", "Together these used 15 vCPU-minutes."]}}